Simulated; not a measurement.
{"material": "amorphous Si₈₂N₁₈ at 2.577 g/cm³", "nominal_atomic_percent": {"N": 18.0, "Si": 82.0}, "how_its_cells_were_made": "Learned potentials (NEPs) cooled 6 melts of about 100 atoms (starting temperature 2500 to 3000 K) at 4.9 to 340 K/ps, at the stated density. Of several coolings of each, the amorphous one of lowest energy was annealed by the learned potential PET-MAD. The amorphous ones were 6 from NEP89. VASP, in r²SCAN+rVV10 without spin, then relaxed each glass's atoms at 0 K. Springs hindered gas molecules from forming while it was hot, and where there is Si they also hinder any O from bonding to C or H. The density is an input. So fast a quench leaves far more dangling bonds than a real film has, and the composition may really crystallise or unmix.", "cell": "Number 5 of 6. One cell's values scatter about the glass's.", "atoms_in_the_cell": {"N": 18, "Si": 82}, "structure": {"method": "A learned potential's quench, last relaxed in r²SCAN+rVV10 by our DFT code.", "cubic_cell_side_angstrom": 11.808, "positions_angstrom": {"N": [[0.83, 2.0, 8.57], [3.96, 10.6, 5.7], [10.03, 9.08, 1.4], [2.98, 10.45, 10.9], [10.63, 1.17, 6.72], [1.64, 11.76, 6.83], [0.72, 10.13, 9.03], [1.99, 3.07, 10.94], [3.38, 10.38, 8.23], [1.07, 2.21, 5.63], [10.89, 0.07, 1.03], [5.41, 8.85, 4.17], [11.32, 2.77, 0.16], [0.44, 9.64, 11.75], [10.61, 3.38, 4.89], [3.4, 1.08, 9.64], [0.98, 0.48, 10.88], [10.93, 0.42, 4.01]], "Si": [[0.56, 1.27, 7.02], [2.09, 0.96, 2.46], [9.35, 1.66, 7.85], [1.28, 10.61, 10.64], [9.7, 5.93, 7.05], [10.21, 1.62, 5.07], [10.65, 2.97, 1.79], [3.32, 3.66, 0.11], [1.2, 6.71, 8.23], [8.27, 2.37, 11.16], [6.74, 10.61, 7.57], [11.06, 7.42, 5.79], [10.84, 8.85, 2.94], [6.23, 10.95, 9.87], [3.15, 7.4, 11.48], [3.89, 11.2, 9.65], [0.49, 3.79, 5.27], [6.48, 3.43, 2.38], [11.27, 1.09, 11.45], [9.82, 6.38, 11.06], [8.62, 4.49, 10.28], [10.14, 9.49, 6.42], [9.55, 0.82, 9.99], [10.13, 6.65, 3.67], [7.99, 6.96, 2.63], [6.28, 1.35, 10.65], [0.18, 3.65, 8.71], [2.79, 10.56, 2.59], [10.21, 10.65, 4.32], [4.72, 7.57, 8.0], [9.68, 3.94, 8.27], [7.58, 11.77, 1.53], [7.25, 3.74, 4.62], [1.75, 10.24, 7.65], [1.38, 8.69, 2.75], [7.81, 1.48, 4.88], [11.4, 5.17, 2.35], [4.61, 10.39, 4.11], [7.54, 6.78, 7.39], [11.54, 0.91, 2.45], [6.68, 5.47, 1.33], [6.54, 5.44, 10.71], [8.35, 2.21, 1.65], [6.65, 4.31, 6.84], [8.01, 10.7, 3.53], [7.24, 9.1, 10.99], [10.88, 9.52, 8.73], [10.68, 10.27, 0.36], [1.57, 4.74, 7.15], [7.16, 1.03, 7.01], [2.81, 5.61, 1.26], [4.94, 1.98, 7.04], [5.13, 8.39, 0.47], [4.26, 2.33, 1.83], [6.19, 0.34, 3.59], [9.41, 4.67, 4.95], [6.64, 7.41, 9.45], [4.6, 9.82, 7.15], [8.79, 8.04, 0.71], [1.72, 5.19, 3.47], [3.52, 3.67, 3.96], [10.74, 7.14, 8.98], [4.66, 2.26, 9.29], [4.5, 4.48, 10.09], [3.21, 6.42, 9.39], [3.92, 10.37, 0.59], [3.98, 4.14, 6.26], [4.79, 6.6, 1.99], [7.15, 8.67, 4.12], [1.84, 1.64, 9.96], [1.14, 8.12, 0.47], [0.47, 3.91, 11.05], [2.4, 1.74, 4.58], [2.29, 7.32, 4.42], [3.25, 0.32, 6.15], [0.07, 6.01, 0.25], [5.36, 0.46, 0.82], [4.62, 7.28, 4.19], [5.31, 6.2, 6.19], [9.3, 10.34, 10.25], [1.42, 8.17, 6.45], [7.89, 8.89, 6.4]]}}, "density": {"method": "It's an input.", "g_per_cm3": 2.58}, "pressure": {"method": "The static pressure at that density, in r²SCAN+rVV10 by our DFT code.", "known_error": "It was within 1.5 GPa of VASP's in 19 films. It depends on the quench, and isn't a prediction of a deposited film's stress.", "gpa": 1.3}, "thermal_conductivity": {"method": "Calculated by the harmonic theory of Allen and Feldman, in r²SCAN+rVV10 without spin, by our plane-wave PAW DFT code. That relaxed the cell's atoms again at its volume, to 0.003 eV/Å, and found its force constants by perturbation theory, at 500 eV and the k-point (¼, ¼, ¼). They were interpolated to 4×4×4 wavevectors. The long-ranged forces of the Born charges are left out in this cell, where the filled and empty levels at that k-point, which may be a defect's, lie within 0.5 eV, and the levels there are smeared by 0.05 eV. A mode's diffusivity sums its couplings to the others by the heat flux, and we gave that sum's delta function a Gaussian's standard deviation of 1.2 meV, which is four spacings of the lower half of the modes. The modes have Bose–Einstein statistics, and the structure is frozen at every temperature. Anharmonicity, the long free paths of sound waves, any electrons' heat and a film's interfaces are left out.", "known_error": "It failed its check, and can read far too low. For 17 films of silicon nitride, silicon and carbon at room temperature, it gave a median 0.7 of the measured value, and 0.4 to 1.0 for eight in ten. It told them apart no better than one constant does. Hydrogenated silicon came out at a third of the measured value, and a bulk diamond-like carbon at under a tenth. Three carbon films read 0.8 to 1.5 at room temperature, and 0.4 to 0.9 at 100 K.", "cautions": ["Some of these results are doubtful; see the notes after them."], "at_300_k_w_per_m_k": 0.769, "along_x_y_and_z_at_300_k_w_per_m_k": [0.755, 0.776, 0.777], "by_temperature_w_per_m_k": {"100 K": 0.43, "150 K": 0.585, "200 K": 0.678, "250 K": 0.734, "300 K": 0.769, "400 K": 0.81, "500 K": 0.83, "600 K": 0.842}, "notes_on_the_results": {"cautions": ["In this cell, halving or doubling the Gaussian changes the value at 100 K by 14%."]}}, "run_times": ["r²SCAN+rVV10 relaxation, perturbation theory and Allen–Feldman sums in our DFT code (100 atoms): 635 s on 16 vCPUs (AMD EPYC)."]}